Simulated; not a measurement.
{"formula": "Na2NpTiS4", "space_group": "P2/m", "property": "electric field gradients and quadrupole couplings", "method": {"name": "r²SCAN", "program": "dft", "known_error": "In our tests on 74 crystals, none a known magnet or with a U, 83 quadrupole couplings lay typically 10% from the measured ones, but small ones can be far off, and in four salts with nearly degenerate d orbitals Fe's Mössbauer splittings were mostly 1.6 to 3 times too large."}, "notes": ["The gradients are for atoms at rest. Vzz is the tensor's principal value of largest size. A coupling is the size of eQVzz/h, for the isotope's tabulated quadrupole moment Q (Stone, IAEA, INDC(NDS)-0833, 2021). A site's number counts its element's sites in the structure's order.", "Spin–orbit coupling is left out, which can move the gradients at and beside Np. In our tests it moved some heavy elements' by next to nothing, and Bi's in Bi₂Se₃ by over half.", "The gradients are those of the magnetic state, whose order, uneven filling of the orbitals or slight distortion can give a site a gradient or an asymmetry that the structure's symmetry forbids. Where it makes a site's atoms differ, the largest is given. An NQR line leaves out the hyperfine field of that order, which would split it.", "The remaining notes are on the crystal's structure and ground state.", "A partly filled 5f shell has several states in r²SCAN, and a calculation can end in one that is up to 0.1 eV per atom above the lowest, with another gap and another ranking of the magnetic orders.", "The ground state's moments on neptunium are the spins alone, without the orbital moments that spin–orbit coupling brings. The real moments on neptunium, and their order, may be quite different, or they may vanish.", "r²SCAN puts the filled 5f levels of neptunium too high and the empty ones too low, so the real gap may be much wider than r²SCAN's.", "The ground state's two gaps alone don't show whether spin–orbit coupling has inverted the bands.", "r²SCAN can choose the wrong magnetic order, or give one to a crystal that really has none."], "caution": "The crystal's structure or ground state is in some doubt; see the notes after the results.", "structure": {"cell": {"a": 6.569, "b": 3.868, "c": 6.998, "beta": 108.54}, "sites": [["Na", "1a", 0, 0, 0], ["Na", "1e", 0.5, 0.5, 0], ["Np", "1f", 0, 0.5, 0.5], ["Ti", "1g", 0.5, 0, 0.5], ["S", "2m", 0.2569, 0, 0.7304], ["S", "2n", 0.2785, 0.5, 0.2865]], "relaxed_in": "r²SCAN", "starting_structure": "a calculated one from the Alexandria database"}, "values": {"sites": {"Na1": {"Vzz_1e21_V_per_m2": -0.27, "asymmetry": 0.7, "Vzz_axis": "along c", "isotope": "23Na", "quadrupole_coupling_size_MHz": 0.668, "highest_NQR_line_MHz": 0.36}, "Na2": {"Vzz_1e21_V_per_m2": -0.34, "asymmetry": 0.73, "Vzz_axis": "at 51° to its shortest bond (to S)", "isotope": "23Na", "quadrupole_coupling_size_MHz": 0.848, "highest_NQR_line_MHz": 0.461}, "Np": {"Vzz_1e21_V_per_m2": null}, "Ti": {"Vzz_1e21_V_per_m2": -3.65, "asymmetry": 0.72, "isotope": "49Ti", "quadrupole_coupling_size_MHz": 21.8, "highest_NQR_line_MHz": 4.41}, "S1": {"Vzz_1e21_V_per_m2": 3.2, "asymmetry": 0.32, "isotope": "33S", "quadrupole_coupling_size_MHz": 5.36, "highest_NQR_line_MHz": 2.73}, "S2": {"Vzz_1e21_V_per_m2": -2.96, "asymmetry": 0.49, "isotope": "33S", "quadrupole_coupling_size_MHz": 4.97, "highest_NQR_line_MHz": 2.58}}}, "ground_state": {"method": "r²SCAN", "program": "dft", "energy_above_hull_meV_per_atom": 45, "magnetic_order": "antiferromagnetic", "kind_of_order_is_decided_in_this_method": false}, "notes_on_the_results": {"notes": ["In 10²¹ V/m², Vzz comes out as −5.97 (asymmetry 0.63) at Np. That isn't given as a value, since the f shell may be partly filled, and this calculation can't be relied on for which of its orbitals are filled.", "The remaining notes are on the crystal's structure and ground state.", "The magnetic order is undecided, since the lowest states are too close to rank with confidence.", "The gap depends on the order: in r²SCAN and on the same k-points, another state, with a net moment of 5.0 μB per formula unit, has a gap that is 0.08 eV narrower."]}, "run_times": {"this_property": ["r²SCAN single point with electric field gradients (16 atoms, 192 k-points, spin-polarised): 71 s on 16 vCPUs (Intel Xeon)."]}}